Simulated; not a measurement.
{"series": "Permittivity and gap: anatase TiO₂, as a (hkl) film at +1% biaxial strain", "what_changes": "the film's plane", "about": "These values are gathered from the members' own records, and the series may have further members that aren't given here. A pair of members is compared in the methods that have both. The methods disagree on it if two put it in opposite orders, each by more than any stated margin, and it's otherwise too close to tell if one is within that margin. Signs are counted likewise. A percentage is null where the mean size is within the margin. Agreement between methods doesn't show that they're right.", "quantities": [{"quantity": "1000 over the static permittivity normal to the film", "methods_and_checks": ["DFT in VASP at 0 K, in small ordered cells, from structures that the learned potential PET-MAD proposed. Each functional has its own relaxations. A ferroelectric cell's permittivity is that of one frozen domain. So a dopant or strain that makes it more polar can lower it here, and yet raise it at room temperature, by bringing the Curie point nearer. No such permittivity has a check against measurements. Of the checks against measurements that bear on such cells, r²SCAN+rVV10 passed 1 and missed 3, as the members' records say."], "members": [{"member": "(001)", "r²SCAN+rVV10": 36.6, "PBEsol": 34.4, "LDA": 36.9}, {"member": "(100)", "r²SCAN+rVV10": 18.9, "PBEsol": 17.6, "LDA": 20.7}, {"member": "(101)", "r²SCAN+rVV10": 20.2, "PBEsol": 18.7, "LDA": 22.0}, {"member": "(112)", "r²SCAN+rVV10": 20.4, "PBEsol": 18.6, "LDA": 22.2}], "agreement": {"margin": 0.5, "all methods": {"on_each_member's_sign": {"agree": 4, "disagree": 0}, "on_each_pair's_order": {"agree": 5, "disagree": 0, "too_close_to_tell": 1}}, "PBEsol against r²SCAN+rVV10": {"on_each_member's_sign": {"agree": 4, "disagree": 0}, "on_each_pair's_order": {"agree": 5, "disagree": 0, "too_close_to_tell": 1}, "mean_difference": -1.7, "mean_absolute_difference_as_percent_of_the_mean_size": 7.1, "mean_absolute_difference_in_changes_between_members_as_percent_of_their_mean_size": 5.6}, "LDA against r²SCAN+rVV10": {"on_each_member's_sign": {"agree": 4, "disagree": 0}, "on_each_pair's_order": {"agree": 5, "disagree": 0, "too_close_to_tell": 1}, "mean_difference": 1.42, "mean_absolute_difference_as_percent_of_the_mean_size": 5.9, "mean_absolute_difference_in_changes_between_members_as_percent_of_their_mean_size": 8.4}}}, {"quantity": "1000 over the mean static permittivity", "methods_and_checks": ["DFT in VASP at 0 K, in small ordered cells, from structures that the learned potential PET-MAD proposed. Each functional has its own relaxations. A ferroelectric cell's permittivity is that of one frozen domain. So a dopant or strain that makes it more polar can lower it here, and yet raise it at room temperature, by bringing the Curie point nearer. No such permittivity has a check against measurements. Of the checks against measurements that bear on such cells, r²SCAN+rVV10 passed 1 and missed 3, as the members' records say."], "members": [{"member": "(001)", "r²SCAN+rVV10": 16.9, "PBEsol": 15.1, "LDA": 18.6}, {"member": "(100)", "r²SCAN+rVV10": 19.8, "PBEsol": 18.1, "LDA": 21.4}, {"member": "(101)", "r²SCAN+rVV10": 19.4, "PBEsol": 17.8, "LDA": 21.1}, {"member": "(112)", "r²SCAN+rVV10": 19.9, "PBEsol": 18.3, "LDA": 21.6}], "agreement": {"margin": 0.4, "all methods": {"on_each_member's_sign": {"agree": 4, "disagree": 0}, "on_each_pair's_order": {"agree": 4, "disagree": 0, "too_close_to_tell": 2}}, "PBEsol against r²SCAN+rVV10": {"on_each_member's_sign": {"agree": 4, "disagree": 0}, "on_each_pair's_order": {"agree": 4, "disagree": 0, "too_close_to_tell": 2}, "mean_difference": -1.67, "mean_absolute_difference_as_percent_of_the_mean_size": 8.8, "mean_absolute_difference_in_changes_between_members_as_percent_of_their_mean_size": 7.4}, "LDA against r²SCAN+rVV10": {"on_each_member's_sign": {"agree": 4, "disagree": 0}, "on_each_pair's_order": {"agree": 4, "disagree": 0, "too_close_to_tell": 2}, "mean_difference": 1.68, "mean_absolute_difference_as_percent_of_the_mean_size": 8.8, "mean_absolute_difference_in_changes_between_members_as_percent_of_their_mean_size": 3.2}}}, {"quantity": "the permittivity between fields of ±1 MV/cm normal to the film", "methods_and_checks": ["DFT in VASP at 0 K, in small ordered cells, from structures that the learned potential PET-MAD proposed. Each functional has its own relaxations. Of the checks against measurements that bear on such cells, r²SCAN+rVV10 passed none and missed 1, as the members' records say."], "members": [{"member": "(001)", "r²SCAN+rVV10": 27.4, "PBEsol": 29.0, "LDA": 27.1}, {"member": "(100)", "r²SCAN+rVV10": 52.6, "PBEsol": 56.4, "LDA": 48.1}, {"member": "(101)", "r²SCAN+rVV10": 49.5, "PBEsol": 53.2, "LDA": 45.4}, {"member": "(112)", "r²SCAN+rVV10": 48.8, "PBEsol": 53.4, "LDA": 44.9}], "agreement": {"margin": 1.4, "all methods": {"on_each_member's_sign": {"agree": 4, "disagree": 0}, "on_each_pair's_order": {"agree": 5, "disagree": 0, "too_close_to_tell": 1}}, "PBEsol against r²SCAN+rVV10": {"on_each_member's_sign": {"agree": 4, "disagree": 0}, "on_each_pair's_order": {"agree": 5, "disagree": 0, "too_close_to_tell": 1}, "mean_difference": 3.43, "mean_absolute_difference_as_percent_of_the_mean_size": 7.7, "mean_absolute_difference_in_changes_between_members_as_percent_of_their_mean_size": 11.9}, "LDA against r²SCAN+rVV10": {"on_each_member's_sign": {"agree": 4, "disagree": 0}, "on_each_pair's_order": {"agree": 5, "disagree": 0, "too_close_to_tell": 1}, "mean_difference": -3.2, "mean_absolute_difference_as_percent_of_the_mean_size": 7.2, "mean_absolute_difference_in_changes_between_members_as_percent_of_their_mean_size": 16.8}}}, {"quantity": "the gap, in eV", "methods_and_checks": ["DFT in VASP at 0 K, in small ordered cells, from structures that the learned potential PET-MAD proposed. Each functional has its own relaxations, but for the hybrids and any G₀W₀, which are on the r²SCAN+rVV10 structures. Of the checks against measurements that bear on such cells, HSE06 passed 1 and missed none, as the members' records say."], "members": [{"member": "(001)", "r²SCAN+rVV10": 2.44, "PBEsol": 2.05, "LDA": 2.0, "HSE06": 3.59, "dielectric-dependent hybrid": 3.39}, {"member": "(100)", "r²SCAN+rVV10": 2.57, "PBEsol": 2.16, "LDA": 2.14, "HSE06": 3.71, "dielectric-dependent hybrid": 3.52}, {"member": "(101)", "r²SCAN+rVV10": 2.55, "PBEsol": 2.15, "LDA": 2.12, "HSE06": 3.7, "dielectric-dependent hybrid": 3.5}, {"member": "(112)", "r²SCAN+rVV10": 2.53, "PBEsol": 2.13, "LDA": 2.1, "HSE06": 3.67, "dielectric-dependent hybrid": 3.48}], "agreement": {"margin": 0.02, "all methods": {"on_each_member's_sign": {"agree": 4, "disagree": 0}, "on_each_pair's_order": {"agree": 4, "disagree": 0, "too_close_to_tell": 2}}, "PBEsol against r²SCAN+rVV10": {"on_each_member's_sign": {"agree": 4, "disagree": 0}, "on_each_pair's_order": {"agree": 4, "disagree": 0, "too_close_to_tell": 2}, "mean_difference": -0.4, "mean_absolute_difference_as_percent_of_the_mean_size": 15.9, "mean_absolute_difference_in_changes_between_members_as_percent_of_their_mean_size": 14.6}, "LDA against r²SCAN+rVV10": {"on_each_member's_sign": {"agree": 4, "disagree": 0}, "on_each_pair's_order": {"agree": 4, "disagree": 0, "too_close_to_tell": 2}, "mean_difference": -0.432, "mean_absolute_difference_as_percent_of_the_mean_size": 17.1, "mean_absolute_difference_in_changes_between_members_as_percent_of_their_mean_size": 7.3}, "HSE06 against r²SCAN+rVV10": {"on_each_member's_sign": {"agree": 4, "disagree": 0}, "on_each_pair's_order": {"agree": 4, "disagree": 0, "too_close_to_tell": 2}, "mean_difference": 1.15, "mean_absolute_difference_as_percent_of_the_mean_size": 45.4, "mean_absolute_difference_in_changes_between_members_as_percent_of_their_mean_size": 9.8}, "dielectric-dependent hybrid against r²SCAN+rVV10": {"on_each_member's_sign": {"agree": 4, "disagree": 0}, "on_each_pair's_order": {"agree": 4, "disagree": 0, "too_close_to_tell": 2}, "mean_difference": 0.95, "mean_absolute_difference_as_percent_of_the_mean_size": 37.7, "mean_absolute_difference_in_changes_between_members_as_percent_of_their_mean_size": 0.0}}}]}